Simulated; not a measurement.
{"formula": "Ba2BiIrO6", "space_group": "Fm-3m", "property": "quasiparticle band gap", "method": {"name": "G₀W₀ from HSE06, without phonons or spin–orbit coupling", "program": "VASP 6.6.1", "known_error": "We have no test on such magnets, and in our tests on 15 magnetic insulators of 3d metals, G₀W₀ from HSE06 was within 0.45 eV of the measured gap, mostly an optical one, in five of divalent manganese, and 0.8 to 1.8 eV too wide in the others, but in one more, which r²SCAN leaves nearly without a gap, it was 1.1 eV too narrow."}, "notes": ["The remaining notes are on the crystal's structure and ground state.", "Without a U, r²SCAN can turn an insulating oxide or halide with moments into a metal.", "The magnetic orders were compared without spin–orbit coupling, which is strong on Ir, and can change which is lowest.", "r²SCAN can give a metal moments that are too large, or that the real one lacks, and can choose the wrong order."], "caution": "The crystal's structure or ground state is in some doubt; see the notes after the results.", "structure": {"cell": {"a": 8.498}, "sites": [["Ba", "8c", 0.25, 0.25, 0.25], ["Bi", "4a", 0, 0, 0], ["Ir", "4b", 0.5, 0.5, 0.5], ["O", "24e", 0.2683, 0, 0]], "relaxed_in": "r²SCAN", "starting_structure": "a calculated one from the Materials Project"}, "values": {"band_gap_eV": null}, "ground_state": {"method": "r²SCAN", "program": "our DFT code", "energy_above_hull_meV_per_atom": 26, "band_gap_eV": 0.0, "band_gap_with_spin_orbit_eV": 0.0, "magnetic_order": "ferromagnetic"}, "notes_on_the_results": {"notes": ["G₀W₀ gives no result. It moves a filled level above an empty one. Either HSE06 has the bands at the gap in the wrong order, or our one step of GW wrongly closes a narrow gap, as its incomplete basis wrongly narrows r²SCAN's in pyrite. It counts as no value, but on 64 k-points and with nothing extrapolated, the gap was 0.51 eV at the start and −1.02 in G₀W₀.", "The remaining notes are on the crystal's structure and ground state.", "Another structure of this formula, one from the Materials Project in space group P-1, lies 5 meV per atom below the crystal.", "The Ir ions lie on a symmetry axis and, by a rough count from the net moment, may have their d level partly filled. Uniform strains that split it led to no clearly lower state, but no run started from a Jahn–Teller distortion that alternates from ion to ion. So r²SCAN could have missed a gap that needs such a distortion, or an order of the orbitals or charges.", "Spin–orbit coupling takes the ground state's density of states at the Fermi level from 0.41 to 0.18 per eV per atom."]}, "run_times": {"this_property": ["Our DFT code, r²SCAN single point with band energies (10 atoms, 8×8×8 k-mesh, bands at 4 k-points, spin-polarised): 13 s on 4 vCPUs (AMD EPYC)."]}}